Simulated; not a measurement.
{"property": "adsorption energy beyond DFT", "adsorbate": "BCl3", "adsorbate_name": "boron trichloride", "adsorbate_formula": "BCl3", "surface": "bare monoclinic ZrO₂(-111)", "series": ["Adsorption of chlorinating gases on bare monoclinic ZrO₂(-111), changing the gas", "Adsorption of compounds of B on bare monoclinic ZrO₂(-111), changing the ligands", "Adsorption of the compounds MCl3 on bare monoclinic ZrO₂(-111), changing the central atom M", "Adsorption of BCl3 on bare oxides, changing the oxide", "Adsorption of BCl3 on monoclinic ZrO₂(-111), changing how the surface is ended"], "definition": "The energy of the slab with one adsorbate, less those of the relaxed clean slab and the free adsorbate, so that a negative one means binding. It has no zero-point, thermal or spin–orbit term.", "slab": "The slab was cut from the bulk crystal, with 3 trilayers, of which the lowest is held. Its back is bare and relaxed. Its cell has 72 O and 36 Zr, and one adsorbate on one side, which is 0.75 per nm².", "structures": "A value beyond DFT is from single points on r²SCAN+rVV10's lattice and structures, and not at its own minimum. The structure with the adsorbate is the lowest found in which it stays whole, from poses that learned potentials proposed. Its B is bonded to 1 O of the surface; 2 of its Cl are each bonded to 1 Zr of the surface.", "methods": {"RPA": "Exact exchange and the RPA's correlation on PBEsol's orbitals, with PAW, cutoffs of 570 eV for the orbitals and 200 eV for the response, and the DFT code's own corrections for that cutoff and for the mesh. It takes the whole slab, without spin, in a cell 22 Å high, with the Γ point, and the free adsorbate in a box. rSE adds renormalised single excitations.", "the functionals": "Plane-wave PAW DFT, with a dipole correction and Gaussian smearing of 0.01 eV, extrapolated to none. r²SCAN+rVV10 relaxed the slabs at a cutoff of 570 eV with the Γ point. rev-vdW-DF2, RPBE-D3, HSE06-D3 and ωB97M-V are self-consistent single points on those structures, at 510 eV (570 for ωB97M-V). D3 is the dftd3 library's, with zero damping for RPBE and Becke–Johnson damping for HSE06. The free adsorbate is in a box, at Γ. The DFT code's cutoffs are the middle of a smooth edge, and its single points have its search for lower electronic states. The slab's runs have no spin, and that with the adsorbate was tested for a magnetic state."}, "known_errors": {"beyond DFT": "This sort of face and adsorbate is unchecked against measurements. Against 13 measured energies of small molecules on bare TiO₂, RPA+rSE erred by 0.23 eV (29%) on average, nearly all by binding too strongly, which missed our marks; RPA erred by 0.06 eV (8%) on average, which met our marks; r²SCAN+rVV10 erred by 0.14 eV (18%) in the same cases. rSE can overshoot in bonds to a metal with an empty d shell. In 76 adsorptions on covalent faces, mostly weak ones (with a median of 0.4 eV), correcting a cluster to CCSD(T) moved RPA+rSE by 0.03 eV (6%) on average, and the RPA alone lay 0.09 eV (17%) from the result. In tests of convergence alone, a finer mesh or a higher response cutoff moved the RPA by 0.01 eV (1%) on average.", "the functionals": "Against 25 measured energies of small molecules on bare MgO, TiO₂ and ZnO, r²SCAN+rVV10 passed our check. It missed them by 0.12 eV on average (20% of their mean), always binding too strongly, and changes between like cases by 0.08 eV (23%). The other methods' errors in the energies were 9% in rev-vdW-DF2, 17% in RPBE-D3, 24% in HSE06-D3 and 19% in ωB97M-V. None of those adsorbates had B or Cl, so this case counts as unchecked. In 76 adsorptions of molecules on silicon and, less often, its oxide and nitride, mostly weak ones, the mean differences from our values corrected to CCSD(T) were 8% (0.05 eV) for r²SCAN+rVV10, 10% for rev-vdW-DF2, 12% for ωB97M-V, 15% for RPBE-D3 and 17% for HSE06-D3. In 70 random cases, two searches that were at least as thorough as this one differed by over 0.05 eV in five (by up to 1.2 eV, or about 50%), and in a sixth only one of them found a minimum with the molecule whole. So a lower structure is missed in a few per cent or more. In 25 cases, 1.3 to 2 times the area moved the energy by 0.02 eV on average (1%), and 0.19 at most. In 27 cases on nine crystalline faces, a slab half as thick again moved it by 0.01 eV on average (1%) and 0.08 at most, but on rutile TiO₂(110) the thickness moved it by up to 0.3 eV (12%)."}, "adsorption_energy_eV": {"RPA+rSE": -2.73, "RPA": -2.64, "r²SCAN+rVV10": -2.87, "rev-vdW-DF2": -2.53, "RPBE-D3": -2.24, "HSE06-D3": -3.08, "ωB97M-V": -3.01}, "agreement": "All the methods agree on the sign.", "parts_of_RPA+rSE_eV": {"without_correlation": -2.02, "RPA_correlation": -0.62, "single_excitations": -0.09}, "structure": {"about": "In Å, from the slab's nearest atom, with z along the outward normal.", "cell_ang": [[11.97, 0.0, 0.0], [-4.981, 11.115, 0.0], [0.0, 0.0, 30.0]], "adsorbate": ["B 0.15 0.49 1.27", "Cl 0.81 -0.59 2.55", "Cl 1.30 2.13 1.24", "Cl -1.63 1.15 1.75"], "nearest_atoms_of_the_slab": ["O 0.00 0.00 0.00", "Zr -1.81 0.87 -0.93", "Zr 1.51 3.00 -1.36", "O 3.53 2.62 -0.70", "O -2.88 2.76 -0.53", "O -0.50 2.43 -1.23", "Zr 1.02 -0.97 -1.59", "O 1.94 1.01 -1.97", "O -2.91 -1.08 -0.58", "O 2.81 -1.01 -0.51", "O 0.38 4.79 -1.08", "O -0.25 -2.55 -1.10", "O -0.79 -0.09 -2.46"]}, "run_times": ["the RPA on PBEsol's orbitals, in the DFT code (112 atoms): 57 s on one H200.", "the RPA on PBEsol's orbitals, in the DFT code, 2 runs (4 to 108 atoms): 23 to 62 s each on one H100."]}